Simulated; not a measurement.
{"material": "amorphous Si₀.₇Mg₀.₃O₁.₇ on monolayer MoS₂", "family": "amorphous insulators on monolayer channels", "design": {"channel": "MoS2", "host": "Si", "guest": "Mg", "share": 0.3, "nitrogen": 0}, "what": "band alignment of amorphous Si₀.₇Mg₀.₃O₁.₇ and monolayer MoS₂, as the mean of 16 stacks", "method": "A stack is periodic, with one perfect trigonal prismatic sheet of 12 formula units between the two faces of a film of the insulator. The film was melted and quenched alone by the learned potential PET-MAD, with every mass set to 25 u, and four hydrogens on each face, which extra anions balance (two H₂O in an oxide). Restraints kept it within 21 Å, the anions apart, and each hydrogen on an anion near its face. That potential, with D3's dispersion, laid the sheet on the film and set the stack's height. Then r²SCAN+rVV10 relaxed its atoms for up to about eight steps at Γ, and r²SCAN at one other k-point lined up the sheet and the film's middle by the potentials at their atoms. The insulator's edges are medians over 6 cells of the glass alone, which PET-MAD quenched and r²SCAN relaxed. They are from PBE0 with 1/ε∞ of exact exchange, in one snapshot of PET-MAD's zero-point and 300 K vibrations. The sheet is cut from the 2H crystal, as r²SCAN+rVV10 relaxes that. Its edges are the free sheet's in HSE06, each moved as spin–orbit coupling moves r²SCAN's. The code is our DFT code, but for the crystal, the spin–orbit shifts and the glass's ε∞, which are VASP's. The optical permittivity is from r²SCAN in VASP.", "check_against_measurements": {"summary": "This method failed its check, against 20 barriers for holes by photoemission on MoS₂ and WS₂ of one or more layers. A change of insulator was 1.31 eV off (root mean square), where 0.5 was allowed and predicting no change gives 1.28. The values were 1.0 eV off, and the worst, one each of TiO₂ and ZnO, 2.5 eV. Three changes of channel on silica were 0.95 eV off, against 0.57. Six conduction edges by internal photoemission were from 0.4 eV too low to 1.4 eV too high. These figures are from before hydrogen was tethered to the anions in the melt. The channel's gap, which the barrier for electrons subtracts, is unchecked, as are the density, the permittivity and the bonds.", "properties": {}}, "caveats": ["The barriers rest on the dipoles of the film's faces, which the potential and the assumed amount of hydrogen set, and the standard errors leave that out. The potential feels no long-range field, and nothing keeps a film unpolarised. So a stack's barriers are for the film's middle, between faces whose own can differ by 2 eV. An insulator that is grown on a sheet may meet it quite differently, and its screening of the sheet's gap isn't included.", "A stack has a gap if r²SCAN gives it over 0.3 eV at its one k-point. The others are averaged in, and the mean is unsound if they are the majority.", "By our own rule, a cell is partly crystallised if its cations' strongest Bragg peak is over half a perfect crystal's. Glassy ones have 0.15 to 0.4 of it, and some lie between.", "The hybrid's gaps of these glasses can miss those of real films by about 2 eV either way. Silica's is 9.9 eV against a measured 8.9 (Afanas'ev and Stesmans, 2000).", "The quick quench leaves defects in some films, such as molecules of water, or silicon with under four anions."], "against_photoemission": "This very pair wasn't compared. In the check's SiO₂ on monolayer MoS₂, the insulator's conduction edge over the channel's valence edge is 1.41 eV above one group's measured value. In the check's SiO₂ on multilayer MoS₂, the insulator's conduction edge over the channel's valence edge is 0.97 eV above one group's measured value. This design may miss by another amount.", "percent_of_stacks_with_a_gap": 100.0, "channel_gap_ev": 2.088, "values": {"electron_barrier_ev": 2.945, "hole_barrier_ev": 3.411, "insulator_gap_ev": 8.444, "density_g_cm3": 2.365, "optical_permittivity": 2.247}, "standard_errors_of_sampling": {"electron_barrier_ev": 0.179, "hole_barrier_ev": 0.162, "insulator_gap_ev": 0.08, "density_g_cm3": 0.009, "optical_permittivity": 0.009}, "standard_deviation_between_stacks_ev": 0.623, "with_the_glass_edges_from": {"r2scan": {"electron_barrier_ev": 1.817, "hole_barrier_ev": 0.946}, "hse06": {"electron_barrier_ev": 2.07, "hole_barrier_ev": 1.793}, "dielectric_dependent_pbe0_at_rest": {"electron_barrier_ev": 3.048, "hole_barrier_ev": 3.555}}, "partly_crystallised_but_counted_with_the_rest": {"stacks": "0 of 16", "cells_of_the_glass": "0 of 6"}, "estimate_for_four_sheets": {"how": "No such stack was calculated. Four free sheets' edges are placed by the potentials at their outermost sheet's atoms, in the monolayer's line-up. They are from a 6×6 k-mesh, which can widen the gap by about 0.1 eV.", "electron_barrier_ev": 2.953, "hole_barrier_ev": 3.951, "channel_gap_ev": 1.541}, "definitions": "The barrier for holes is the channel's valence edge less the insulator's, and that for electrons is the insulator's conduction edge less the channel's. By our own rule, the glass's valence edge passes over one filled level for every 20 anions, which in oxides usually puts it 0.2 to 0.7 eV under the highest, and with nitrogen can put it further. Its conduction edge passes over up to as many empty levels that are spread over fewer than ten atoms.", "run_times": ["r²SCAN and HSE06 on the channel in our DFT code, 2 runs (3 to 12 atoms): 8 to 30 s each on 16 vCPUs (AMD EPYC, Intel Xeon).", "melt, quench and vibrations of the glass with PET-MAD, 6 runs (119 atoms): 2,478 to 2,575 s each on 4 vCPUs (AMD EPYC).", "r²SCAN relaxation of the glass in our DFT code, 6 runs (119 atoms): 84 to 289 s each on 16 vCPUs (AMD EPYC).", "levels of the glass in our DFT code, once with HSE06 and twice with dielectric-dependent PBE0, 6 runs (119 atoms): 257 to 471 s each on 16 vCPUs (AMD EPYC, Intel Xeon).", "melt and quench of the film with PET-MAD, 16 runs (147 atoms): 1,114 to 2,959 s each on 4 vCPUs (AMD EPYC, Intel Xeon).", "relaxation of the sheet on the film with PET-MAD and D3, 16 runs (183 atoms): 528 to 905 s each on 4 vCPUs (AMD EPYC).", "r²SCAN+rVV10 relaxation of the stack in our DFT code, 16 runs (183 atoms): 61 to 139 s each on 16 vCPUs (AMD EPYC)."]}